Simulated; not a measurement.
{"formula": "InGa2", "space_group": "I4/mmm", "property": "electric field gradients and quadrupole couplings", "method": {"name": "r²SCAN", "program": "dft", "known_error": "In our tests on 74 crystals, 83 quadrupole couplings of various elements lay typically 10% from the measured ones, and within 25% four times in five, though small ones can be far off."}, "notes": ["The gradients are for atoms at rest. Vzz is the tensor's principal value of largest size. A coupling is the size of eQVzz/h, for the isotope's tabulated quadrupole moment Q (Stone, IAEA, INDC(NDS)-0833, 2021).", "Spin–orbit coupling is left out, which can move the gradients at and beside In. In our tests it moved some heavy elements' by next to nothing, and Bi's in Bi₂Se₃ by over half."], "caution": "Some of these results are doubtful; see the notes after them.", "structure": {"cell": {"a": 3.157, "c": 12.491}, "sites": [["In", "2a", 0, 0, 0], ["Ga", "4e", 0, 0, 0.321]], "relaxed_in": "r²SCAN", "starting_structure": "a calculated one from the Alexandria database"}, "values": {"sites": {"In": {"Vzz_1e21_V_per_m2": 1.11, "asymmetry": 0.0, "isotope": "115In", "quadrupole_coupling_size_MHz": 20.7, "highest_NQR_line_MHz": 3.45}, "Ga": {"Vzz_1e21_V_per_m2": -1.07, "asymmetry": 0.0, "Vzz_axis": "along c", "isotope": "69Ga", "quadrupole_coupling_size_MHz": 4.4, "highest_NQR_line_MHz": 2.2}}}, "ground_state": {"method": "r²SCAN", "program": "dft", "energy_above_hull_meV_per_atom": 120, "magnetic_order": "none"}, "notes_on_the_results": {"notes": ["By Löwdin's projections, Ga's p orbital along the axis of Vzz holds 0.61 electrons, and the two across it 0.58 each on average. These counts move charge from anions to cations, so they compare only between sites with like neighbours, and to about 0.03 electron. In our tests an imbalance of under 0.2 electron followed the gradient poorly.", "At In, a coarser mesh of k-points may change the gradient by up to a quarter, or by 0.04 × 10²¹ V/m² where it is small.", "The remaining notes are on the crystal's structure and ground state.", "Another structure of this formula, one from Alexandria in space group C2/m, lies 58 meV per atom below the crystal."]}, "run_times": {"this_property": ["r²SCAN single point with electric field gradients (3 atoms, 18,000 k-points): 15 s on 16 vCPUs (Intel Xeon).", "r²SCAN single point with electric field gradients (3 atoms, 6,561 k-points): 19 s on 4 vCPUs (Intel Xeon).", "r²SCAN single point (3 atoms, 3,456 k-points): 15 s on 4 vCPUs (Intel Xeon).", "Together these used 6.3 vCPU-minutes."]}}